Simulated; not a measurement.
{"material": "P2₁/m Ta₂Se₃(10-1) on Fm-3m NiSi₂(111)", "family": "joints between two conductors", "design": {"substrate": "NiSi2", "film": "Ta2Se3", "fit": 1}, "method": "One abrupt interface between two stoichiometric slabs in vacuum, at 0 K, with the film strained to the substrate. Indices are on the axes of each space group's standard setting. Each crystal was relaxed beforehand in r²SCAN+rVV10 in VASP. The learned potential PET-MAD ranked its faces and endings, and with D3 chose the arrangement, and but for magnetic metals and some other magnets set the film's thinning and inner displacements and each slab's far face, which DFT holds as they are. r²SCAN+rVV10 in our DFT code (PAW, 480 eV, dipole correction) relaxed up to 6 Å on each side of the interface, and the same atoms of each slab alone, for up to three pairs of endings. The values are those of the pair with the highest work of separation less the cost of its two cuts, which is the potential's less what the bare slabs gain in DFT.", "check_against_measurements": {"summary": "The works were compared with published values for 30 pairs. The 6 pairs of solid elements, whose values rest on estimated surface energies, were 0.27 J/m² off (root mean square), but the 24 of a metal on a carbide, nitride or boride, mostly measured as liquid drops and then raised by 28% (the median by which the solid metals' calculated surface energies exceed their liquids' measured surface tensions), were 1.3 J/m² too high on average, and their differences hardly beat predicting none (1.15 against 1.26 J/m²). The work functions of 41 faces, nearly all of elements, were 0.31 eV off, and 0.11 eV too low on average. Works between other compounds, and the distance, are unchecked. About a fifth of the library was added after this comparison: most of its magnets, ordered alloys and semimetals, every crystal of over 24 atoms, and those with Pr, Nd or a noble gas.", "properties": {"work of separation": {"bar": "missed, with an error in a change of 1.18 J/m², against a bar of 0.45 and 1.44 for predicting no change", "least_change_taken_as_resolved": "1.45 J/m²"}, "contact potential": {"bar": "missed, with an error in a change of 0.41 eV, against a bar of 0.30 and 0.82 for predicting no change", "least_change_taken_as_resolved": "0.45 eV"}}}, "warnings": ["Nothing tests how far the two crystals would react in time, or whether this interface could be grown. Other faces, endings or oxygen contents can give very different values."], "substrate": {"formula": "NiSi2", "space_group": "Fm-3m", "lattice_lengths_A": [5.375, 5.375, 5.375], "face": "(111)", "cells_in_the_ending": 1, "outer_planes_before_relaxing": "Si, Ni at 0.8 Å, Si at 1.6 Å", "on_the_relaxed_bare_face": "each element's outermost atom lies at a depth of 0.0 Å for Si and 0.7 Å for Ni", "bare_work_function_eV": 4.65}, "film": {"formula": "Ta2Se3", "space_group": "P2_1/m", "lattice_lengths_A": [6.552, 3.415, 9.216], "face": "(10-1)", "cells_in_the_ending": 1, "outer_planes_before_relaxing": "Se₂, Se at 0.5 Å, Ta at 0.8 Å, Ta₂ at 1.8 Å", "on_the_relaxed_bare_face": "each element's outermost atom lies at a depth of 0.0 Å for Se and 1.0 Å for Ta", "note": "The lattice lengths are the unstrained crystal's, and the bare levels the strained film's.", "bare_work_function_eV": 4.63}, "fit": "2 cells of Ta₂Se₃(10-1) on 5 of NiSi₂(111), with [010] along [1-21], in 62.5 Å² and 100 atoms; the film is strained by −3.6% and −4.2% in the plane and +3.4% along its normal", "values": {"work_of_separation_J_per_m2": 0.61, "shortest_distance_across_A": 2.59, "contact_potential_eV": -0.01}, "standard_errors": {}, "definitions": {"work_of_separation_J_per_m2": "The energy to part the interface into two relaxed slabs, with the film still strained.", "shortest_distance_across_A": "The shortest distance between an atom of the substrate and one of the film.", "contact_potential_eV": "The film's work function less the substrate's, on the bare faces that join."}, "search": ["the learned potential PET-MAD, with D3's dispersion, relaxed 32 placings, and has a work of separation of 0.82 J/m² for this one", "NiSi₂ ends, before relaxing and in one cell of its face, in Si, Ni at 0.8 Å, Si at 1.6 Å", "Ta₂Se₃ ends, before relaxing and in one cell of its face, in Se₂, Se at 0.5 Å, Ta at 0.8 Å, Ta₂ at 1.8 Å"], "other_endings": [], "bonding": "shortest distance across 2.59 Å (Se–Si, the film's atom first); contacts within 1.17 times their covalent radii and 0.7 Å of both atoms' shortest: Se–Si 3.2 per nm² at 2.59–2.62 Å, Ta–Si 1.6 per nm² at 2.90 Å", "structure": {"cell_A": [[0.0, 6.582, 0.0], [-9.501, -3.291, 0.0], [0.0, 0.0, 35.84]], "symbols": "Si Ni Si Si Ni Si Si Ni Si Si Ni Si Si Ni Si Si Ni Si Si Ni Si Si Ni Si Si Ni Si Si Ni Si Si Ni Si Si Ni Si Si Ni Si Si Ni Si Si Ni Si Si Ni Si Si Ni Si Si Ni Si Si Ni Si Si Ni Si Se Se Se Ta Ta Ta Ta Se Se Se Se Se Se Ta Ta Ta Ta Se Se Se Se Se Se Ta Ta Ta Ta Se Se Se Se Se Se Ta Ta Ta Ta Se Se Se", "substrate_atoms": 60, "positions_from_the_learned_potential_A": [[-7.6, 2.2, 6.52], [-7.6, 0.0, 7.28], [-5.7, 1.1, 8.0], [-7.6, 0.0, 9.57], [-5.7, 1.1, 10.37], [-7.6, 2.2, 11.12], [-5.7, 1.09, 12.67], [-7.58, 2.19, 13.43], [-7.61, 0.0, 14.2], [-7.55, 2.18, 15.82], [-7.64, -0.01, 16.46], [-5.71, 1.04, 17.43], [-3.8, 2.2, 6.52], [-3.8, 0.0, 7.28], [-1.9, 1.1, 8.0], [-3.8, 0.0, 9.57], [-1.9, 1.1, 10.37], [-3.8, 2.2, 11.12], [-1.91, 1.1, 12.68], [-3.82, 2.2, 13.42], [-3.8, 0.01, 14.17], [-3.85, 2.2, 15.79], [-3.78, 0.02, 16.4], [-1.88, 1.09, 17.22], [-5.7, -1.09, 6.52], [-5.7, 3.3, 7.28], [-3.8, 4.39, 8.0], [-5.7, 3.29, 9.57], [-3.8, 4.39, 10.37], [-5.7, -1.1, 11.12], [-3.81, 4.39, 12.68], [-5.7, -1.1, 13.45], [-5.7, 3.29, 14.25], [-5.71, -1.07, 15.82], [-5.7, 3.31, 16.56], [-3.79, 4.42, 17.23], [-0.0, 2.2, 6.52], [-0.0, 0.0, 7.28], [-7.6, -2.19, 8.0], [-0.0, 0.0, 9.57], [-7.6, -2.19, 10.37], [-0.0, 2.2, 11.12], [-7.6, -2.2, 12.68], [-0.01, 2.19, 13.43], [-9.49, 3.28, 14.19], [-0.01, 2.17, 15.78], [-9.46, 3.24, 16.45], [-7.61, -2.19, 17.27], [-1.9, 5.49, 6.52], [-1.9, 3.3, 7.28], [-0.0, 4.39, 8.0], [-1.9, 3.29, 9.57], [-0.0, 4.39, 10.37], [-1.9, 5.49, 11.12], [-9.49, 1.1, 12.68], [-1.9, 5.48, 13.42], [-1.91, 3.29, 14.19], [-1.89, 5.48, 15.78], [-1.93, 3.27, 16.44], [-0.03, 4.36, 17.24], [-1.88, 0.69, 29.3], [-4.92, -0.95, 29.32], [-7.76, 0.69, 28.89], [-0.09, 2.34, 28.36], [-3.09, -0.96, 27.56], [-5.51, 0.69, 27.43], [-8.49, 0.69, 26.32], [-0.89, 2.34, 25.95], [-3.66, 0.69, 25.72], [-6.58, -0.96, 25.57], [-8.63, 0.69, 23.22], [-2.08, 5.62, 23.16], [-4.87, 0.68, 22.75], [-6.74, -0.97, 22.42], [-0.22, 2.26, 21.4], [-2.64, 0.68, 21.32], [-5.67, 0.7, 20.26], [-7.51, -0.98, 19.92], [-0.75, 4.01, 19.63], [-3.8, -1.0, 19.59], [-1.88, 3.98, 29.3], [-4.92, 2.34, 29.32], [-7.76, -2.6, 28.89], [-0.09, 5.63, 28.36], [-3.09, 2.33, 27.56], [-5.51, 3.98, 27.43], [-8.49, -2.6, 26.32], [-0.89, 5.63, 25.95], [-3.66, 3.98, 25.72], [-6.58, 2.33, 25.57], [-8.6, -2.6, 23.29], [-2.07, 2.34, 23.14], [-4.85, 3.97, 22.81], [-6.74, 2.33, 22.42], [-0.24, 5.71, 21.42], [-2.63, 3.99, 21.31], [-5.66, 3.94, 20.37], [-7.56, 2.35, 19.93], [-0.92, 0.72, 19.49], [-3.76, 2.33, 19.6]], "relaxed_positions_A": [[-7.6, 2.2, 6.52], [-7.6, 0.0, 7.28], [-5.7, 1.1, 8.0], [-7.6, 0.0, 9.57], [-5.7, 1.1, 10.37], [-7.6, 2.2, 11.12], [-5.7, 1.09, 12.68], [-7.58, 2.19, 13.43], [-7.61, 0.0, 14.24], [-7.55, 2.16, 15.84], [-7.64, -0.03, 16.49], [-5.72, 1.02, 17.5], [-3.8, 2.2, 6.52], [-3.8, 0.0, 7.28], [-1.9, 1.1, 8.0], [-3.8, 0.0, 9.57], [-1.9, 1.1, 10.37], [-3.8, 2.2, 11.12], [-1.91, 1.1, 12.68], [-3.82, 2.2, 13.43], [-3.8, 0.01, 14.21], [-3.86, 2.18, 15.82], [-3.78, -0.0, 16.45], [-1.89, 1.07, 17.21], [-5.7, -1.09, 6.52], [-5.7, 3.3, 7.28], [-3.8, 4.39, 8.0], [-5.7, 3.29, 9.57], [-3.8, 4.39, 10.37], [-5.7, -1.1, 11.12], [-3.81, 4.39, 12.68], [-5.71, -1.1, 13.46], [-5.7, 3.29, 14.28], [-5.71, -1.08, 15.86], [-5.71, 3.29, 16.57], [-3.8, 4.38, 17.23], [-0.0, 2.2, 6.52], [-0.0, 0.0, 7.28], [-7.6, -2.19, 8.0], [-0.0, 0.0, 9.57], [-7.6, -2.19, 10.37], [-0.0, 2.2, 11.12], [-7.6, -2.2, 12.69], [-0.01, 2.19, 13.43], [-9.49, 3.28, 14.21], [-0.01, 2.16, 15.8], [-9.47, 3.23, 16.45], [-7.62, -2.22, 17.24], [-1.9, 5.49, 6.52], [-1.9, 3.3, 7.28], [-0.0, 4.39, 8.0], [-1.9, 3.29, 9.57], [-0.0, 4.39, 10.37], [-1.9, 5.49, 11.12], [-9.49, 1.09, 12.68], [-1.9, 5.49, 13.42], [-1.92, 3.29, 14.21], [-1.9, 5.46, 15.79], [-1.93, 3.27, 16.46], [-0.03, 4.34, 17.24], [-1.79, 0.72, 29.48], [-4.84, -0.92, 29.49], [-7.67, 0.72, 29.07], [-0.01, 2.37, 28.53], [-3.01, -0.92, 27.74], [-5.43, 0.72, 27.61], [-8.4, 0.72, 26.5], [-0.8, 2.37, 26.13], [-3.57, 0.72, 25.9], [-6.5, -0.92, 25.75], [-8.6, 0.72, 23.36], [-2.04, 5.67, 23.27], [-4.86, 0.72, 22.9], [-6.73, -0.93, 22.53], [-0.19, 2.26, 21.53], [-2.63, 0.72, 21.42], [-5.63, 0.73, 20.38], [-7.48, -0.95, 20.01], [-0.73, 4.04, 19.75], [-3.76, -0.97, 19.67], [-1.79, 4.02, 29.48], [-4.84, 2.37, 29.49], [-7.67, -2.57, 29.07], [-0.01, 5.66, 28.53], [-3.01, 2.37, 27.74], [-5.43, 4.01, 27.61], [-8.4, -2.57, 26.5], [-0.8, 5.66, 26.13], [-3.57, 4.01, 25.9], [-6.5, 2.37, 25.75], [-8.57, -2.56, 23.44], [-2.03, 2.36, 23.26], [-4.84, 4.01, 22.95], [-6.73, 2.37, 22.53], [-0.2, 5.78, 21.55], [-2.62, 4.01, 21.43], [-5.61, 3.99, 20.51], [-7.5, 2.39, 20.02], [-0.9, 0.75, 19.59], [-3.75, 2.38, 19.68]], "largest_force_eV_per_A": 0.044}, "run_times": ["structure search with the learned potential PET-MAD and D3 (100 atoms): 155 s on 16 vCPUs (AMD EPYC).", "r²SCAN+rVV10 relaxation of a slab in our DFT code, 3 runs (40 to 100 atoms): 45 to 191 s each on 16 vCPUs (AMD EPYC).", "r²SCAN+rVV10 single point of a slab in our DFT code, 3 runs (40 to 100 atoms): 28 to 335 s each on 16 vCPUs (AMD EPYC, Intel Xeon)."]}